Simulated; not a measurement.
{"material": "amorphous SiO₂/largely crystalline HfO₂ with an oxide layer of 50% Mg and 50% Th", "family": "dipole layers between amorphous silica and largely crystalline hafnia", "design": {"dopant": "Th", "codopant": "Mg", "share": 50}, "added_cations_1e14_per_cm2": {"Mg": 3.63, "Th": 3.63}, "method": "Learned potentials made this structure. NEP89 quenched the two films, and PET-MAD relaxed them, and then, with every mass set to 25 u, melted the middle of the stack at 5000 K, held it at 3200 K for 4.5 ps, cooled it to 1400 K in 9 ps and then to 100 K, and relaxed it. r²SCAN at 500 eV (PAW, Γ point, dipole correction) then relaxed it for up to 12 steps, towards 0.12 eV/Å. Atoms tagged 0 stayed where the potentials put them, and those tagged 2 moved as one body. The undoped stacks' and crystalline oxides' values were calculated beforehand in the DFT code, with the same PAW files. A threshold shift is the vacuum step of a blank, which is the same stack with a layer of HfO₂, less this stack's.", "check_against_measurements": "This method missed its check: for six elements, differences between mean shifts were 0.32 V off, where 0.25 was allowed and predicting no change gives 0.44. That supports a large change's direction, and not its size. The other quantities are unchecked. No measured shift was compared for Th.", "limits": "There is no silicon channel, gate metal or fixed charge, and the layer was put at the interface by hand. The potentials have no explicit long-range electrostatics. PET-MAD's energies favour large dipoles more than r²SCAN's do, so it probably exaggerates differences between layers. The slab's free faces can set its gap. The melt's height is fixed by an assumed volume for each oxide, which the added thickness mostly repeats.", "note": "This is one small glass. Its step scatters from glass to glass by 0.6 to 1.2 V, depending on the layer, so only the mean of many is a prediction. A state's shares are as the DFT code divides it among the atoms, and another division would give other shares.", "zero_of_the_shifts": "The blank only adds HfO₂ to HfO₂, which should shift nothing, yet its vacuum step lies 0.26 ± 0.05 V from that of the stack with no layer, for an unknown cause. So the zero of these shifts is unsure by about that much, and those from the blank were mostly more negative than the measured ones.", "threshold_shift_of_all_cells_V": {"mean": -0.279, "standard_error": 0.066, "cells": 128, "mean_from_the_stack_with_no_layer": -0.014}, "r2SCAN": {"vacuum_step_hafnia_less_silica_eV": -0.422, "slab_gap_eV": 4.063, "highest_filled_state_shares": {"O": 0.95, "Si": 0.0, "Hf": 0.05, "Th": 0.0, "Mg": 0.0}, "lowest_empty_state_shares": {"O": 0.42, "Si": 0.02, "Hf": 0.27, "Th": 0.27, "Mg": 0.02}, "threshold_shift_V": -0.854, "largest_force_left_eV_per_angstrom": 0.348, "dopants": {"Mg": {"effective_coordination_number": 4.68, "oxygen_bond_angstrom": 2.038, "share_of_its_oxygens_on_Si": 0.56, "share_of_its_oxygens_on_Hf": 0.5}, "Th": {"effective_coordination_number": 5.99, "oxygen_bond_angstrom": 2.359, "share_of_its_oxygens_on_Si": 0.43, "share_of_its_oxygens_on_Hf": 0.78}}, "Si_O_Si_bridges": 41, "oxygens_on_one_Si": 15, "O_O_bonds": 0}, "structure_from_the_learned_potentials": {"cell_angstrom": [10.5, 10.5, 29.0], "elements": "O O O O O O Si O Si Si Si O O O O O Si Si Si O O O O O O Si Si Si O O O Si O O O O Si O O O O Si O O O O Si Si O O Si Si O O Si O O O O O Si Si Si Si O O O Si O O O Si O O Hf O O Hf Hf Hf O O O Hf O O O O Hf O O O Hf O O Hf O O O O Hf O Hf O O Hf O O O O O O Hf Hf Hf O Hf Hf O O O Hf Hf O Hf O O O Hf O Hf O O O O O O O O Hf Hf O O Hf Th O Mg O O Mg O O O Th O O O Th Th O Mg O O Mg", "tags": "01000110010010111010110110011101111010000110111101110000110000011010101022221112112112212212212122211122122221112211111112221112121121212122221111111111111111111111", "positions_angstrom": [[2.609, 7.785, 8.327], [3.603, 9.704, 11.86], [5.663, 5.964, 8.544], [4.306, 8.141, 6.379], [8.296, 1.01, 6.216], [8.404, 8.923, 11.756], [9.95, 6.132, 13.984], [8.242, 5.737, 7.539], [5.286, 4.387, 8.478], [7.469, 7.754, 14.819], [10.488, 8.053, 6.493], [6.395, 3.799, 7.469], [4.109, 3.303, 14.302], [2.153, 3.563, 5.759], [2.233, 8.347, 13.786], [1.183, 9.682, 9.618], [5.502, 3.933, 13.69], [8.825, 5.439, 6.053], [1.269, 8.087, 9.198], [3.838, 4.085, 7.816], [3.744, 1.914, 11.772], [10.22, 6.018, 12.392], [0.274, 1.742, 6.049], [5.162, 3.586, 9.886], [4.936, 0.333, 13.77], [6.728, 1.001, 6.546], [0.624, 3.317, 6.293], [1.374, 9.701, 13.7], [7.804, 7.139, 9.763], [9.572, 0.518, 10.732], [6.477, 1.127, 8.174], [5.913, 0.059, 9.304], [6.926, 6.647, 15.862], [7.302, 9.801, 9.651], [9.311, 4.781, 14.653], [6.797, 8.0, 7.563], [0.213, 3.381, 9.405], [1.538, 8.068, 5.975], [9.853, 0.628, 8.243], [2.889, 5.972, 6.304], [6.051, 10.086, 6.122], [1.032, 5.791, 11.422], [1.052, 1.944, 9.733], [4.785, 4.361, 5.399], [2.303, 0.613, 13.611], [0.794, 4.542, 10.401], [3.728, 0.551, 12.701], [0.306, 0.524, 9.627], [9.567, 6.902, 5.755], [9.153, 3.111, 9.561], [9.211, 10.279, 12.215], [7.332, 8.438, 10.648], [9.976, 4.324, 5.723], [4.895, 9.647, 8.444], [7.15, 6.618, 8.356], [6.222, 2.207, 5.562], [1.232, 7.148, 10.509], [5.942, 3.19, 12.278], [7.487, 4.775, 5.29], [0.604, 3.731, 7.847], [3.409, 4.463, 6.282], [5.507, 8.925, 7.125], [6.265, 3.812, 5.848], [5.098, 2.513, 11.1], [2.291, 5.567, 12.43], [0.049, 7.833, 8.145], [9.044, 7.42, 14.409], [2.859, 7.511, 6.744], [5.804, 8.234, 11.049], [9.984, 9.557, 6.144], [6.828, 3.797, 14.569], [9.77, 0.587, 6.636], [8.872, 3.54, 21.696], [1.88, 8.791, 21.703], [7.123, 10.205, 22.181], [3.623, 1.145, 23.71], [0.045, 5.026, 20.075], [2.907, 4.93, 14.31], [1.713, 8.811, 19.596], [5.374, 2.292, 23.284], [6.828, 1.136, 16.254], [2.218, 9.49, 17.8], [3.628, 8.836, 23.661], [1.805, 5.392, 19.174], [3.583, 4.731, 19.908], [1.876, 6.069, 21.893], [7.126, 6.396, 23.705], [0.18, 10.302, 20.043], [7.124, 4.955, 22.18], [1.875, 3.541, 21.699], [7.615, 7.767, 19.283], [5.378, 3.538, 21.697], [3.624, 10.204, 22.185], [10.336, 7.766, 19.542], [8.874, 8.789, 21.699], [8.938, 6.232, 19.389], [0.126, 6.395, 23.708], [5.373, 0.818, 21.896], [7.125, 1.146, 23.706], [3.492, 6.111, 15.791], [5.365, 10.287, 15.667], [9.025, 5.514, 17.558], [8.874, 2.292, 23.281], [3.626, 3.587, 23.655], [6.538, 7.747, 13.515], [1.877, 7.54, 23.285], [1.875, 0.819, 21.895], [0.124, 1.147, 23.708], [3.626, 6.394, 23.706], [0.848, 6.138, 14.862], [10.406, 1.834, 14.695], [8.673, 1.132, 18.584], [0.125, 10.206, 22.184], [3.625, 4.955, 22.18], [8.88, 9.453, 19.363], [2.403, 1.648, 19.238], [5.483, 4.911, 19.224], [1.689, 1.66, 15.53], [7.272, 5.088, 20.052], [7.316, 9.265, 15.425], [1.075, 3.793, 18.027], [5.376, 7.541, 23.281], [1.875, 2.292, 23.283], [0.124, 8.837, 23.659], [5.665, 8.634, 19.498], [3.732, 9.748, 19.994], [9.38, 9.256, 17.479], [8.875, 0.816, 21.893], [3.839, 0.639, 18.39], [5.373, 8.789, 21.697], [7.123, 2.25, 17.807], [8.742, 3.066, 16.564], [5.376, 6.067, 21.891], [1.705, 3.67, 15.417], [7.122, 8.838, 23.656], [0.839, 9.856, 15.24], [7.125, 3.589, 23.658], [3.643, 0.854, 16.329], [0.122, 3.588, 23.655], [0.124, 4.956, 22.181], [8.875, 7.541, 23.284], [8.876, 6.068, 21.894], [5.389, 1.847, 18.707], [0.076, 4.668, 16.477], [4.517, 7.835, 12.839], [5.276, 6.75, 18.548], [7.566, 4.818, 16.162], [2.639, 7.177, 19.173], [7.016, 10.042, 20.061], [5.163, 6.975, 16.539], [4.434, 8.495, 15.417], [8.517, 0.753, 13.257], [5.769, 1.112, 10.522], [2.064, 7.916, 16.203], [6.268, 4.152, 17.589], [1.109, 6.179, 17.389], [4.854, 5.447, 13.416], [9.17, 0.309, 16.024], [0.35, 2.071, 19.252], [0.63, 1.272, 17.144], [8.248, 1.464, 9.453], [5.285, 9.581, 17.784], [0.192, 9.728, 12.635], [8.642, 2.857, 14.324]]}, "structure_after_r2SCAN": {"cell_angstrom": [10.5, 10.5, 29.0], "elements": "O O O O O O Si O Si Si Si O O O O O Si Si Si O O O O O O Si Si Si O O O Si O O O O Si O O O O Si O O O O Si Si O O Si Si O O Si O O O O O Si Si Si Si O O O Si O O O Si O O Hf O O Hf Hf Hf O O O Hf O O O O Hf O O O Hf O O Hf O O O O Hf O Hf O O Hf O O O O O O Hf Hf Hf O Hf Hf O O O Hf Hf O Hf O O O Hf O Hf O O O O O O O O Hf Hf O O Hf Th O Mg O O Mg O O O Th O O O Th Th O Mg O O Mg", "tags": "01000110010010111010110110011101111010000110111101110000110000011010101022221112112112212212212122211122122221112211111112221112121121212122221111111111111111111111", "positions_angstrom": [[2.609, 7.785, 8.327], [3.602, 9.758, 11.548], [5.663, 5.964, 8.544], [4.306, 8.141, 6.379], [8.296, 1.01, 6.216], [8.667, 8.826, 11.54], [10.093, 6.333, 13.881], [8.242, 5.737, 7.539], [5.286, 4.387, 8.478], [7.557, 7.852, 14.538], [10.488, 8.053, 6.493], [6.395, 3.799, 7.469], [4.369, 3.406, 14.144], [2.153, 3.563, 5.759], [2.485, 8.484, 13.608], [1.194, 9.721, 9.559], [5.721, 4.089, 13.49], [8.825, 5.439, 6.053], [1.275, 8.131, 9.175], [3.838, 4.085, 7.816], [3.961, 1.932, 11.621], [10.293, 6.066, 12.309], [0.274, 1.742, 6.049], [5.246, 3.583, 9.857], [4.963, 0.116, 13.508], [6.728, 1.001, 6.546], [0.624, 3.317, 6.293], [1.53, 9.777, 13.506], [7.73, 7.112, 9.792], [9.63, 0.585, 10.737], [6.477, 1.127, 8.174], [6.04, -0.143, 9.414], [7.076, 6.71, 15.56], [7.656, 9.853, 9.334], [9.509, 5.006, 14.636], [6.797, 8.0, 7.563], [0.214, 3.384, 9.397], [1.538, 8.068, 5.975], [9.853, 0.628, 8.243], [2.889, 5.972, 6.304], [6.051, 10.086, 6.122], [1.088, 5.815, 11.338], [1.086, 1.971, 9.707], [4.785, 4.361, 5.399], [2.392, 0.71, 13.354], [0.802, 4.57, 10.347], [3.799, 0.55, 12.456], [0.318, 0.566, 9.593], [9.567, 6.902, 5.755], [9.163, 3.101, 9.56], [9.402, 10.166, 12.107], [7.56, 8.597, 10.424], [9.976, 4.324, 5.723], [4.895, 9.647, 8.444], [7.15, 6.618, 8.356], [6.222, 2.207, 5.562], [1.264, 7.192, 10.472], [6.188, 3.223, 12.165], [7.487, 4.775, 5.29], [0.604, 3.731, 7.847], [3.409, 4.463, 6.282], [5.507, 8.925, 7.125], [6.265, 3.812, 5.848], [5.359, 2.487, 11.023], [2.374, 5.578, 12.288], [0.049, 7.833, 8.145], [9.166, 7.625, 14.204], [2.859, 7.511, 6.744], [5.984, 9.01, 10.696], [9.984, 9.557, 6.144], [7.059, 4.049, 14.347], [9.77, 0.587, 6.636], [8.932, 3.629, 21.45], [1.94, 8.88, 21.457], [7.183, 10.294, 21.936], [3.683, 1.234, 23.464], [0.103, 5.128, 19.854], [3.115, 4.958, 14.109], [1.769, 8.962, 19.368], [5.434, 2.381, 23.038], [6.832, 1.16, 16.067], [2.286, 9.614, 17.578], [3.688, 8.925, 23.416], [1.923, 5.583, 19.082], [3.661, 4.833, 19.711], [1.936, 6.158, 21.648], [7.186, 6.485, 23.46], [0.222, 10.436, 19.794], [7.184, 5.044, 21.934], [1.935, 3.63, 21.453], [7.667, 7.856, 19.041], [5.438, 3.627, 21.452], [3.684, 10.293, 21.939], [10.409, 7.881, 19.301], [8.934, 8.878, 21.454], [9.003, 6.348, 19.204], [0.186, 6.485, 23.462], [5.433, 0.907, 21.65], [7.185, 1.235, 23.46], [3.629, 6.102, 15.615], [5.431, 10.297, 15.51], [9.227, 5.572, 17.39], [8.934, 2.382, 23.035], [3.686, 3.676, 23.41], [6.712, 7.828, 13.152], [1.937, 7.629, 23.04], [1.935, 0.908, 21.649], [0.184, 1.236, 23.462], [3.687, 6.483, 23.46], [1.003, 6.409, 14.721], [10.49, 1.978, 14.375], [8.706, 1.286, 18.421], [0.185, 10.295, 21.938], [3.685, 5.044, 21.934], [8.916, 9.574, 19.111], [2.418, 1.721, 18.978], [5.566, 4.89, 19.0], [1.72, 1.764, 15.293], [7.347, 5.153, 19.809], [7.305, 9.32, 15.187], [1.273, 3.993, 17.855], [5.436, 7.63, 23.036], [1.935, 2.381, 23.038], [0.184, 8.926, 23.413], [5.693, 8.688, 19.275], [3.804, 9.917, 19.766], [9.341, 9.389, 17.225], [8.935, 0.905, 21.648], [3.91, 0.801, 18.172], [5.433, 8.879, 21.451], [7.18, 2.355, 17.555], [8.707, 3.031, 16.29], [5.436, 6.156, 21.645], [1.829, 3.779, 15.186], [7.182, 8.927, 23.41], [0.958, 9.961, 15.016], [7.185, 3.678, 23.412], [3.693, 0.91, 16.077], [0.182, 3.677, 23.409], [0.185, 5.045, 21.935], [8.936, 7.63, 23.039], [8.936, 6.157, 21.648], [5.369, 2.14, 18.465], [0.39, 4.963, 16.339], [4.656, 8.038, 12.637], [5.36, 6.764, 18.335], [7.792, 4.946, 16.008], [2.8, 7.352, 19.133], [7.034, 10.121, 19.8], [5.336, 6.842, 16.321], [4.62, 8.438, 15.204], [8.68, 0.413, 13.284], [6.138, 1.129, 10.514], [2.351, 8.068, 15.999], [6.407, 4.301, 17.318], [1.354, 6.426, 17.259], [5.007, 5.559, 13.149], [9.182, 0.413, 15.718], [0.368, 2.218, 18.999], [0.626, 1.45, 16.878], [8.178, 1.48, 9.426], [5.298, 9.679, 17.564], [0.413, 9.64, 12.393], [8.868, 3.171, 14.247]]}, "run_times": ["melt and quench of 2 cells with the learned potential PET-MAD, 64 runs (164 atoms): 2,047 to 6,307 s each on 4 vCPUs (AMD EPYC, Intel Xeon).", "r²SCAN relaxation, 128 runs (164 atoms): 174 to 1,179 s each on 16 vCPUs (AMD EPYC, Intel Xeon).", "HSE06 single point, 4 runs (164 atoms): 700 to 747 s each on 16 vCPUs (AMD EPYC)."]}